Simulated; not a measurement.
{"formula": "Ba4OCl6", "space_group": "P6_3mc", "property": "Seebeck coefficient against doping and temperature", "of": {"carriers": "holes"}, "method": {"name": "Boltzmann equation at a constant relaxation time, on HSE06's bands with spin–orbit coupling, as our own script fitted them to its levels and r²SCAN's", "program": "The DFT code and BoltzTraP2 26.3.1", "known_error": "In our only tests with gaps over 1 eV in r²SCAN, on three oxides and TiCoSb, whose gaps reach 2.2 eV, it fell short of all 14 measured coefficients, typically by a third. Our checks add no k-points between the lines that a note describes, so a value can occasionally be off by several times what they show, above all where many bands cross near an edge, as in a supercell."}, "notes": ["Each mass is that of one parabolic band with as many holes and the same conductivity or Seebeck coefficient.", "The values without an axis are for grains of all orientations side by side.", "While one sign of carrier conducts, the coefficient depends on how the relaxation time changes with energy, and not on its length. The second set of values has scattering in proportion to the density of states, which in doped crystals missed measurements by more, nearly always falling short, and sometimes had the wrong sign.", "Doping only moves the Fermi level in the static crystal's bands, which is crude at 10²¹ per cm³. Phonon drag and polarons are left out, and whether the crystal can be so doped or so heated isn't calculated.", "The remaining notes are on the crystal's structure and ground state.", "The gap of a halide in r²SCAN+rVV10 is typically 25 to 35% too narrow, by our tests."], "caution": "Some of these results are doubtful; see the notes after them.", "values": {"net_doping_per_cm3": [1e+18, 1e+19, 1e+20, 1e+21], "seebeck_coefficient_microvolt_per_K": {"300 K": [735, 536, 339, 150], "600 K": [791, 593, 394, 194], "900 K": [811, 612, 414, 212]}, "seebeck_coefficient_with_scattering_by_density_of_states_microvolt_per_K": {"300 K": [673, 474, 277, 87], "600 K": [753, 555, 356, 158], "900 K": [786, 588, 389, 189]}, "seebeck_coefficient_by_axis_microvolt_per_K": {"a": {"300 K": [736, 537, 340, 151], "600 K": [790, 591, 393, 192], "900 K": [808, 610, 411, 209]}, "c": {"300 K": [731, 533, 336, 147], "600 K": [796, 597, 399, 200], "900 K": [818, 620, 421, 220]}}, "conductivity_over_relaxation_time_1e18_per_ohm_m_s": {"300 K": [0.0035, 0.034, 0.34, 2.6], "600 K": [0.0016, 0.016, 0.15, 1.4], "900 K": [0.00099, 0.0099, 0.098, 0.9]}, "conductivity_over_relaxation_time_by_axis_1e18_per_ohm_m_s": {"a": {"300 K": [0.004, 0.04, 0.39, 3.1], "600 K": [0.0018, 0.018, 0.18, 1.6], "900 K": [0.0011, 0.011, 0.11, 1.0]}, "c": {"300 K": [0.0024, 0.024, 0.23, 1.8], "600 K": [0.0011, 0.011, 0.11, 0.96], "900 K": [0.00072, 0.0072, 0.071, 0.65]}}, "fermi_level_below_the_valence_band_top_eV": {"300 K": [-0.17, -0.11, -0.05, 0.01], "600 K": [-0.41, -0.29, -0.17, -0.04], "900 K": [-0.65, -0.47, -0.29, -0.11]}, "conductivity_mass_in_electron_masses": {"300 K": [8.1, 8.2, 8.4, 11], "600 K": [18, 18, 18, 21], "900 K": [28, 28, 29, 31]}, "seebeck_mass_in_electron_masses": {"300 K": [6.5, 6.5, 6.5, 6.1], "600 K": [5.0, 5.0, 5.0, 4.6], "900 K": [3.9, 3.9, 3.9, 3.5]}, "highest_power_factor_over_relaxation_time_1e10_W_per_m_K2_s": {"300 K": 6.3, "600 K": 5.2, "900 K": 4.0}, "doping_at_that_power_factor_per_cm3": {"300 K": 6e+20, "600 K": 9e+20, "900 K": 1e+21}, "seebeck_coefficient_at_that_power_factor_microvolt_per_K": {"300 K": 190, "600 K": 201, "900 K": 212}, "gap_of_these_bands_eV": 5.95}, "structure": {"cell": {"a": 9.968, "c": 7.487}, "sites": [["Ba", "2b", "1/3", "2/3", 0], ["Ba", "6c", 0.1955, 0.8045, 0.4349], ["O", "2b", "1/3", "2/3", 0.3333], ["Cl", "6c", 0.1448, 0.8552, 0.0325], ["Cl", "6c", 0.4716, 0.5284, 0.7199]], "relaxed_in": "r²SCAN+rVV10", "starting_structure": "a measured one from the Crystallography Open Database"}, "ground_state": {"method": "r²SCAN+rVV10", "program": "dft", "energy_above_hull_meV_per_atom": 0, "magnetic_order": "none"}, "notes_on_the_results": {"notes": ["The holes are so heavy that they may hop rather than move in bands, which the calculation assumes.", "The bands are r²SCAN's, corrected by a fit to HSE06's own levels at 34 k-points. Near the edges the fit misses a point that is left out of it by about 4 meV, on average.", "The bands have a gap of 5.95 eV.", "Within 0.3 eV of their top, the valence bands have maxima at H (2 valleys, shared by 2 bands), at L (3 valleys, shared by 2 bands, 0.07 eV lower) and at A (one valley, shared by 2 bands, 0.20 eV lower). Valleys with a barrier of under 15 meV between them count as one. Where two bands cross, the interpolation can make the crossing look like a valley.", "The sums count the calculated bands' states within 1.2 eV of the band edges, with BoltzTraP2's limit on the Fermi function's argument (fd._FD_XMAX) set to 60. For the second set, our script finds the mean squared velocity at each energy in bins of 0.005 meV, on up to eight randomly shifted k-meshes.", "BoltzTraP2 interpolated the bands from 92 k-points that symmetry leaves distinct, and misses further points near the edges by about 2 meV. The crystal's lattice planes lie up to 8.6 Å apart, so each k-point near a band edge was put on a line of 16 across the zone, at right angles to those planes. As a check, the sums were repeated with lines of half as many, with other random shifts. That changes the given tables of Seebeck coefficients and conductivities by 1% or less, with a coefficient's size taken as at least 86 μV/K and at most 500.", "The highest power factor is sought among the dopings of 10¹⁷ to 10²¹ per cm³ that give the coefficient the carriers' own sign, and leave the Fermi level within 0.5 eV of the gap. At 900 K it is still rising at one of those limits."]}, "run_times": {"this_property": ["r²SCAN single point, 2 runs (22 atoms): 30 s (3×3×3 k-mesh) and 33 s (80 k-points) on 4 vCPUs.", "r²SCAN single point with band energies, 2 runs (22 atoms, 3×3×3 k-mesh): 13 s (bands at 14 k-points) and 25 s (bands at 41 k-points) on 16 vCPUs (AMD EPYC).", "r²SCAN single point with band energies (22 atoms, 3×3×3 k-mesh, bands at 12 k-points): 39 s on 4 vCPUs (AMD EPYC).", "r²SCAN+SOC single point with band energies, 6 runs (22 atoms, 3×3×3 k-mesh): from 19 s (bands at 4 k-points) to 89 s (bands at 48 k-points) on 16 vCPUs (AMD EPYC), summing to 3.6 min.", "Gaussian-process model of a hybrid's correction to the bands, 3 runs: 1 to 2 s each on 4 vCPUs (AMD EPYC), summing to 5 s.", "HSE06+SOC single point with band energies, 5 runs (22 atoms, 12 k-points, bands at 6 k-points, light settings): 3.8 to 13 min each on 32 vCPUs, summing to 32 min.", "r²SCAN+SOC single point with band energies (22 atoms, 3×3×3 k-mesh, bands at 70 k-points): 2.8 min on 16 vCPUs (Intel Xeon).", "BoltzTraP2, band interpolation and Boltzmann transport, 2 runs (22 atoms, 32 bands): 16 s (92 irreducible k-points) and 24 s (62 irreducible k-points) on 4 vCPUs (AMD EPYC).", "BoltzTraP2, band interpolation and search for valleys (22 atoms, 32 bands, 28 irreducible k-points): 2 s on 4 vCPUs (AMD EPYC).", "Together these used 19 vCPU-hours."]}}